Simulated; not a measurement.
{"formula": "NdRhSi3", "space_group": "I4mm", "property": "surface energy and work function", "of": {"face": "(1 0 0)", "termination": "NdRhSi3, with NdRhSi3 at 2.11 Å beneath it as cut"}, "method": {"name": "r²SCAN on a slab", "program": "our DFT code", "known_error": "In our r²SCAN tests, work functions were 0.2 eV too low on average and up to 0.7 (37 faces of 16 crystals), and five elements' mean surface energies within 21% of measurement; compounds' are untested."}, "notes": ["The surface stress is rough: in our test on one face of a metal, it went from 0.8 to 1.9 N/m with the mesh and the thickness.", "The cut breaks 19.3 Nd–Si (3.10 to 3.34 Å), 9.6 Nd–Rh (3.35 Å), 4.8 Rh–Si (2.36 Å) and 4.8 Si–Si (2.58 Å) bonds per nm², for the two new faces together.", "The slab is bare and stoichiometric. A learned potential (PET-OMat) chose its cut and starting positions, from which r²SCAN relaxed it. A reconstruction may have been missed, and no other thickness was tried.", "The remaining notes are on the crystal's structure and ground state.", "Nd is calculated as trivalent, with its 4f electrons held in the core, so their moment and levels are left out. Its PAW file is pslibrary's, regenerated with an added f projector that was set by agreement with VASP."], "values": {"surface_energy_J_per_m2": 1.22, "work_function_eV": 3.99, "tensile_surface_stress_averaged_over_directions_N_per_m": 2.3, "outer_atoms_move_out_from_slab_middle_A": {"Si": -0.02, "Rh": -0.07, "Nd": -0.16}}, "structure": {"cell": {"a": 4.226, "c": 9.814}, "sites": [["Nd", "2a", 0, 0, 0], ["Rh", "2a", 0, 0, 0.3448], ["Si", "2a", 0, 0, 0.5856], ["Si", "4b", 0, 0.5, 0.2366]], "relaxed_in": "r²SCAN", "starting_structure": "a calculated one from the Materials Project", "slab": {"atoms": 30, "thickness_A": 12.7, "surface_cell": {"a": 4.23, "b": 9.81, "gamma": 90.0}}}, "ground_state": {"method": "r²SCAN", "program": "our DFT code", "energy_above_hull_meV_per_atom": 0, "magnetic_order_without_4f_moments": "none"}, "run_times": {"this_property": ["The learned potential PET-OMat, first guess at the structure, which DFT may not use (5 atoms): 8 s on 4 vCPUs (AMD EPYC).", "The learned potential PET-OMat, screening and relaxations of candidate slabs, 3 runs (at most 112 atoms): from 36 s (1 face) to 2.1 min (12 faces) on 16 vCPUs (AMD EPYC), summing to 3.4 min.", "Our DFT code, r²SCAN relaxation in a fixed cell, 4 runs (cell with vacuum): from 17 s (15 atoms, 81 k-points, 5 steps) to 82 s (40 atoms, 35 k-points, 5 steps) on 16 vCPUs (AMD EPYC), summing to 2.8 min.", "Our DFT code, r²SCAN single point, 5 runs: from 31 s (5 atoms, 2,418 k-points) to 1.8 min (40 atoms, 70 k-points, cell with vacuum) on 16 vCPUs (AMD EPYC), summing to 4.2 min.", "Our DFT code, r²SCAN single point, 3 runs: from 34 s (15 atoms, 169 k-points, cell with vacuum) to 55 s (5 atoms, 2,873 k-points) on 4 vCPUs (AMD EPYC), summing to 2.2 min.", "Together these used 2.9 vCPU-hours.", "These runs were for 4 cuts of its faces together."]}}